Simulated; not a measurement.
{"formula": "Sc6Mn2In", "space_group": "Immm", "property": "relaxed structure and formation energy", "method": {"name": "r²SCAN", "program": "dft", "known_error": "On magnetic metals in our tests, it missed measured formation enthalpies by 0.08 eV per atom and volumes by 2% on average. Its competing phases and elements may have used any of our builds. Put on one zero, their energies agreed within 0.13 meV per atom in nine of ten, but about one magnetic run in fifty ended in another state."}, "notes": ["A learned potential took the relaxation's first steps, and DFT finished it. No distortion of lower symmetry was looked for, except any that an order of spins or orbitals brings, so the crystal may be unstable against one.", "The hull is built from a list of measured and predicted phases of these elements, in the same method. Most of those were relaxed by a learned potential and then loosely by DFT, which in a few left the potential's cell as it was.", "In our tests the cohesive energies of 22 transition metals missed by 0.4 eV per atom on average, and a compound carries its elements' errors in proportion.", "The states at the Fermi level are averaged over about 0.1 eV.", "A label such as Sc1 counts that element's sites, in the structure's order.", "Our list of phases has no other structure of this formula, so none was compared.", "A non-collinear magnetic order, of which none was calculated, may be lower.", "r²SCAN can give a metal moments that are too large, or that the real one lacks, and can choose the wrong order."], "caution": "Some of these results are doubtful; see the notes after them.", "values": {"formation_energy_eV_per_atom": -0.154, "energy_above_hull_meV_per_atom": 62, "cohesive_energy_eV_per_atom": 3.82, "band_gap_eV": 0.0, "states_at_fermi_level_per_eV_per_atom": 0.87, "unenhanced_sommerfeld_coefficient_mJ_per_K2_per_mol_of_atoms": 2.05, "density_g_per_cm3": 4.17, "volume_Å3_per_atom": 21.89, "magnetic_order": "antiferromagnetic", "kind_of_order_is_decided_in_this_method": true, "net_moment_μB_per_formula_unit": 0.0, "dimensions_of_bonding": 3, "is_polar": false, "nearest_neighbours_Å": {"Mn–Mn": 2.42, "Sc–Mn": 2.67, "Sc–In": 3.0}, "neighbours": {"Sc1": "2 Mn at 2.68 and 2.84 Å, 2 In at 3.00 and 3.11 Å and 8 Sc at 3.29 to 3.49 Å", "Sc2": "3 Mn (1 at 2.67 and 2 at 2.92 Å), 1 In at 3.17 Å and 9 Sc at 3.29 to 3.52 Å", "Sc3": "3 Mn (2 at 2.90 and 1 at 3.05 Å), 2 In at 3.10 and 3.45 Å and 9 Sc at 3.30 to 3.49 Å", "Mn1": "1 Mn at 2.42 Å, 8 Sc (2 at 2.68, 4 at 2.92 and 2 at 3.05 Å) and 1 In at 3.26 Å", "Mn2": "1 Mn at 2.44 Å and 8 Sc (2 at 2.67, 2 at 2.84 and 4 at 2.90 Å)", "In1": "12 Sc (4 at 3.11, 4 at 3.17 and 4 at 3.45 Å) [icosahedron]", "In2": "8 Sc (4 at 3.00 and 4 at 3.10 Å) and 2 Mn at 3.26 Å"}, "lowest_mixture_of_other_formulas": [{"formula": "Sc3In", "space_group": "P6_3/mmc", "share_of_atoms": 0.444, "formation_energy_eV_per_atom": -0.382, "structure_is_from": "the Materials Project"}, {"formula": "ScMn2", "space_group": "Fd-3m", "share_of_atoms": 0.333, "formation_energy_eV_per_atom": -0.138, "structure_is_by_analogy": true}, {"formula": "Sc", "share_of_atoms": 0.222}], "energy_above_that_mixture_meV_per_atom": 62}, "structure": {"cell": {"a": 9.255, "b": 8.934, "c": 9.533}, "sites": [["Sc", "8l", 0, 0.2865, 0.2424], ["Sc", "8m", 0.2151, 0, 0.1849], ["Sc", "8n", 0.2815, 0.3123, 0], ["Mn", "4g", 0, 0.1353, 0], ["Mn", "4i", 0, 0, 0.3721], ["In", "2b", 0, 0.5, 0.5], ["In", "2d", 0.5, 0, 0.5]], "relaxed_in": "r²SCAN", "before_relaxation": {"source": "a calculated one from the Alexandria database", "space_group": "Immm", "cell": {"a": 8.918, "b": 8.959, "c": 9.386}, "sites": [["Sc", "8l", 0, 0.2804, 0.2357], ["Sc", "8m", 0.2088, 0, 0.1886], ["Sc", "8n", 0.2882, 0.3081, 0], ["Mn", "4g", 0, 0.1208, 0], ["Mn", "4i", 0, 0, 0.3883], ["In", "2b", 0, 0.5, 0.5], ["In", "2d", 0.5, 0, 0.5]]}}, "notes_on_the_results": {"notes": ["The formation energy is relative to hcp Sc (ferromagnetic in r²SCAN, unlike the real metal; the moments lower that metal by about 40 meV per Sc atom), antiferromagnetic δ-Mn (lower in r²SCAN than its usual form) and tetragonal In.", "In its magnetic order, a distortion shifts atoms by up to 0.03 Å, which is averaged out in the structure that is given."]}, "run_times": {"relaxation_and_ground_state": ["The learned potential PET-OMat, first guess at the structure, which DFT may not use (18 atoms): 22 s on 4 vCPUs (AMD EPYC).", "r²SCAN single point (18 atoms, 3×3×3 k-mesh, spin-polarised): 34 s on 4 vCPUs (Intel Xeon).", "r²SCAN single point, 24 runs (spin-polarised): from 16 s (18 atoms, 128 k-points, light settings) to 3.6 min (72 atoms, 32 k-points, light settings) on 16 vCPUs, summing to 26 min.", "r²SCAN relaxation, 5 runs (spin-polarised): from 73 s (36 atoms, 54 k-points, 6 steps) to 2.6 min (18 atoms, 108 k-points, 10 steps) on 16 vCPUs, summing to 9.1 min.", "r²SCAN single point (18 atoms, 108 k-points, spin-polarised, light settings): 16 s on 16 vCPUs (AMD EPYC).", "r²SCAN single point with band energies (36 atoms, 108 k-points, bands at 78 k-points, spin-polarised): 2.1 min on 16 vCPUs (AMD EPYC).", "Together these used 10 vCPU-hours."]}}